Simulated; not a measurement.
{"formula": "ScNiSb", "space_group": "F-43m", "property": "point defect", "of": {"defect": "Se on Sb's site"}, "method": {"name": "r²SCAN supercell at one k-point, searched from several starting structures in PBEsol, corrected for its size, and set against HSE06's band edges", "program": "VASP 6.6.1, with our DFT code for the band edges and the permittivity, and pydefect 0.10.1 for the correction", "known_error": "Twenty donors' levels were 0.15 eV from measured ones on average, but the seven deeper than 0.1 eV were 0.4 off and the worst 1.4; formation energies were 0.5 eV off for Schottky and Frenkel pairs, nearly all in halides, and a like calculation of neutral oxygen vacancies was 0.8 eV off."}, "notes": ["Charges from +1 to −1 were calculated, in a supercell of 48 atoms whose images lie 10.5 Å apart. There, at one mean-value k-point, away from Γ, VASP relaxed ten defect structures with PBEsol, and then, with r²SCAN, the best at each charge that the defect held. A relaxation stops, often at its first step in the second functional, once it is predicted to gain under 4 meV more in the first or 8 meV in the second, and that gain is counted. One that runs out of steps may have up to 50 meV left. The size correction (after Kumagai and Oba) uses a static permittivity of 21.", "Only the nearest neighbours are listed, so longer bonds may be left out."], "caution": "Some of these results are doubtful; see the notes after them.", "values": {"host_band_gap_eV": 0.39, "stable_charges": [1, 0], "transition_levels": [{"charges": "+1/0", "above_valence_band_eV": 0.37, "below_conduction_band_eV": 0.03, "kind": "shallow donor"}], "formation_energy_with_fermi_level_at_valence_band_top_eV": {"+1": 1.02, "0": 1.38}, "formation_energy_with_fermi_level_in_mid_gap_eV": 1.21, "growth_for_these_energies": {"favours_the_defect": "most", "chemical_potentials_from_elements_at_0_K_eV": {"Se": -2.21, "Sb": -1.31}, "in_equilibrium_with": ["solid ScNi₄ (structure by analogy)", "solid Sc₃Se₄ (structure by analogy)"]}}, "structure": {"cell": {"a": 6.077}, "sites": [["Sc", "4a", 0, 0, 0], ["Ni", "4c", 0.25, 0.25, 0.25], ["Sb", "4b", 0.5, 0.5, 0.5]], "relaxed_in": "r²SCAN", "starting_structure": "a calculated one from the Materials Project"}, "ground_state": {"method": "r²SCAN", "program": "our DFT code", "energy_above_hull_meV_per_atom": 0, "magnetic_order": "none"}, "notes_on_the_results": {"notes": ["Aligned by the mean electrostatic potential, HSE06's valence-band top lies 0.04 eV below r²SCAN's, and its conduction-band bottom 0.01 eV above r²SCAN's, whose gap is 0.34 eV with the supercell's settings. These values leave out spin–orbit coupling, which narrows the ground state's gap by 0.03 eV. Unless it is said below, a deep level stays put while those edges move, so its depth changes by that edge's shift.", "The level (+1/0) is shallow: no deeper state of its electron was found by a search that began in PBEsol, and a hydrogen-like model with a calculated band mass of 0.8 free-electron masses binds it by roughly 0.025 eV.", "At a charge of +1, it has 4 Ni at 2.60 Å and 6 Sc at 3.03 Å, where Sb had 4 Ni at 2.63 Å and 6 Sc at 3.04 Å.", "This method can miss carriers that trap themselves on low-spin Co in its oxides, so it may miss one on Ni here, and a shallow level may in truth be deep. At a charge of −1 the extra electrons spread widely from each of the search's usual starting structures that settled in PBEsol, whose conduction band lies too low. So four distorted starting structures were relaxed again at a k-point where that band lies 0.49 eV higher. None gave a settled structure with those electrons localised in the gap. A DX centre isn't ruled out.", "The remaining notes are on the crystal's structure and ground state.", "Without spin–orbit coupling, a narrow gap in r²SCAN of a compound of Sb, Te, Hg or Tl can be too wide as well as too narrow."]}, "run_times": {"this_property": ["Our DFT code, r²SCAN single point (3 atoms, 6×6×6 k-mesh): 3 s on 4 vCPUs (Intel Xeon Platinum 8488C).", "Our DFT code, HSE06 single point with band energies (3 atoms, 7×7×7 k-mesh, bands at 2 k-points): 16 s on 16 vCPUs (AMD EPYC).", "Our DFT code, r²SCAN single point with band energies (3 atoms, 7×7×7 k-mesh, bands at 4 k-points): 9 s on 4 vCPUs (AMD EPYC).", "Our DFT code, r²SCAN DFPT Γ-point phonons, permittivity and Born charges with their ground state (3 atoms, 7×7×7 k-mesh, further k-points of its own for the field's response): 14 s on 4 vCPUs (AMD EPYC).", "pydefect, finite-size charge corrections, 9 runs: 2 to 3 s each on 4 vCPUs, summing to 20 s.", "Its runs, timed or not, include those on the perfect crystal, and any on an element, but not those behind its hull of competing phases."]}}